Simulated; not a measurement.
{"material": "amorphous SiO₂/largely crystalline HfO₂ with an oxide layer of 75% In and 25% Ho", "family": "dipole layers between amorphous silica and largely crystalline hafnia", "design": {"dopant": "Ho", "codopant": "In", "share": 75}, "added_cations_1e14_per_cm2": {"Ho": 1.81, "In": 5.44}, "method": "Learned potentials made this structure. NEP89 quenched the two films, and PET-MAD relaxed them, and then, with every mass set to 25 u, melted the middle of the stack at 5000 K, held it at 3200 K for 4.5 ps, cooled it to 1400 K in 9 ps and then to 100 K, and relaxed it. r²SCAN in our DFT code at 500 eV (PAW, Γ point, dipole correction) then relaxed it for up to 12 steps, towards 0.12 eV/Å. Atoms tagged 0 stayed where the potentials put them, and those tagged 2 moved as one body. The undoped stacks' and crystalline oxides' values were calculated beforehand in our DFT code, with the same PAW files. A threshold shift is the vacuum step of a blank, which is the same stack with a layer of HfO₂, less this stack's. The learned potential is poor for open 4f shells, so it melted Y in place of Ho, and only the DFT relaxation tells the two apart. There Ho is trivalent, with its 4f electrons held in the core, so their levels are left out of the gap.", "check_against_measurements": {"summary": "This method missed its check against measured shifts twice. At first, against the stack with no layer, only three of La, Al, Y, Mg and Sc had the right sign, where four were asked. The blank was brought in after that, and Ti, Ta, Sr and three lanthanides were tried, the last with Y standing in for them in the melt. Differences between layers were then 0.32 V off (root mean square), where 0.25 was allowed and predicting no change gives 0.44. Against the blank, ten of the 11 shifts were too negative, and two of the three measured as positive weren't reproduced. The most negative shift was about twice the largest reported for it, and for the four new elements with negative measured shifts, differences were no better than predicting none. So the check supports a large change's direction, and not its size. Most measured doses are unknown, and two values are inferred from abstracts. The other elements, and the gap, thickness and energy, are unchecked.", "properties": {"threshold shift": {"bar": "missed, with differences between layers 0.32 V off, where 0.25 was allowed and predicting no change gives 0.44, and two of three measured positive shifts not reproduced", "least_change_taken_as_resolved": "0.75 V"}}}, "limits": "There is no silicon channel, gate metal or fixed charge, and the layer was put at the interface by hand. The potentials have no explicit long-range electrostatics. PET-MAD's energies favour large dipoles more than r²SCAN's do, so it probably exaggerates differences between layers. The slab's free faces can set its gap. The melt's height is fixed by an assumed volume for each oxide, which the added thickness mostly repeats.", "caution": "Some of these results are doubtful; see the notes after them.", "zero_of_the_shifts": "The blank only adds HfO₂ to HfO₂, which should shift nothing, yet its vacuum step lies 0.26 ± 0.05 V from that of the stack with no layer, for an unknown cause. So the zero of these shifts is unsure by about that much, and those from the blank were mostly more negative than the measured ones. This layer's mean shift is negative from the blank and positive from the stack with no layer, so the calculation doesn't show which way it moves a threshold.", "cells": 126, "threshold_shift_V": {"mean": -0.193, "standard_error": 0.067}, "added_thickness_angstrom": {"mean": 2.417, "standard_error": 0.021}, "slab_gap_r2SCAN_plus_HSE06_opening_eV": {"mean": 4.119, "standard_error": 0.04}, "energy_per_cation_from_crystalline_oxide_eV": {"mean": 0.26, "standard_error": 0.028}, "single_cells_shifts_V": [0.21, -0.39, 0.09, -0.29, -0.72, 0.51, -0.75, -1.62, 0.2, 0.43, 0.38, -1.37, -1.54, -0.52, 0.27, -1.01, -1.17, -0.39, -0.05, -0.14, -1.9, 0.55, -0.09, 0.66, -1.13, -1.2, -0.17, -0.08, 1.64, 0.2, 1.66, -2.24, -1.46, 0.05, 0.59, -0.13, -0.69, -1.3, -1.12, -0.41, 0.06, 0.3, 0.23, -0.4, -1.46, 0.65, 0.77, 0.83, 0.03, 0.26, 0.57, -0.53, 0.13, 0.29, 0.95, -0.87, 0.17, -0.28, 0.18, -0.24, -0.24, -0.5, 0.57, -0.0, -0.71, -0.35, -1.03, -1.21, -1.22, 0.41, -0.92, 0.6, -0.23, -0.43, 0.54, -1.64, 0.07, -1.25, -1.29, 0.0, 0.58, 0.63, -0.61, -0.2, 0.27, 0.02, 1.22, -0.91, 1.28, -0.02, -0.23, 0.55, 0.24, 0.79, 0.09, 0.13, -0.42, -1.78, 0.16, -1.12, 0.59, -0.22, -0.23, -0.63, -0.19, -0.26, 0.37, -0.7, -1.22, -0.55, 0.29, 0.28, 1.03, 0.18, -0.43, 0.93, -0.3, 0.06, 0.53, -0.37, -0.13, -1.84, -0.21, -0.07, 0.12, -0.42], "report": "Means over 126 cells, each ± its standard error. Learned potentials melted, quenched and relaxed them, and r²SCAN relaxed their middles further.\nLeft out: 2 because the gap was under 0.2 eV.\nThreshold shift from the blank: −0.19 ± 0.07 V. Single cells scatter by 0.76 V, with quartiles of −0.62, −0.13 and +0.27 V.\nThat is a dipole of −0.07 ± 0.02 D for each added cation, counted positive where the hafnia's side is positive.\nFrom the stack with no layer, the shift would be +0.06 ± 0.08 V. The check against measurements didn't settle which zero is better. The two zeros give opposite signs here.\nFormal ionic charges on the same atoms, with no electronic screening, would give −0.56 ± 0.28 V from the blank.\nIn 4 of the cells, HSE06 at fixed atoms moves the shift by −0.00 ± 0.01 V. That isn't included.\nNo measured shift was compared for Ho.\nNo measured shift was compared for In.\nHo: effective coordination number 5.2, with Ho–O bonds of 2.25 Å. Of its oxygens, 44% also bind Si and 56% Hf. Its depths have a standard deviation of 1.7 Å.\nIn: effective coordination number 4.7, with In–O bonds of 2.12 Å. Of its oxygens, 40% also bind Si and 60% Hf. Its depths have a standard deviation of 2.0 Å.\nAgainst the stack with no layer, Si–O–Si bridges change by −2.4 ± 0.2 a cell, and oxygens on just one Si by +4.9 ± 0.4. Against the blank, whose HfO₂ itself opens about two bridges, they change by −0.4 ± 0.2 and +0.8 ± 0.4.\nThickness added to the stack with no layer: +2.42 ± 0.02 Å. The melt was held 2.54 Å taller, by an assumed 35.0 Å³ for each added cation with its oxygen, so this thickness mostly repeats an input.\nGap of the whole slab: 4.12 ± 0.04 eV, against 5.09 in the blank. It is r²SCAN's mean of 3.02 eV, plus the 1.10 eV that HSE06 adds in 4 of the cells.\nIn r²SCAN the highest filled state lies 95% on O, with 28% in the two unmelted outer layers. In r²SCAN the lowest empty state lies 55% on O, 34% on In, 6% on Hf, with 3% in the two unmelted outer layers. A state's shares are as our DFT code divides it among the atoms, and another division would give other shares.\nEnergy to take in a cation from Ho₂O₃ (space group 206, relaxed in r²SCAN in VASP) and In₂O₃ (space group 206, relaxed in r²SCAN in VASP): +0.26 ± 0.03 eV. It includes what the fast quench leaves in the glass.\nThe learned potential is poor for open 4f shells, so it melted Y in place of Ho, and only the DFT relaxation tells the two apart. There Ho is trivalent, with its 4f electrons held in the core, so their levels are left out of the gap.\nr²SCAN's root mean square force on the melted atoms was 0.18 eV/Å before it relaxed them. The largest force left in a cell has a median of 0.10 eV/Å, and is at most 1.30.", "notes_on_the_results": {"known_limit": "Where our DFT code holds a lanthanide's 4f shell in the core, it uses pslibrary's PAW files with an added f projector. That projector was set by agreement with VASP, so a repeat in VASP isn't wholly independent. "}, "run_times": ["melt and quench of 2 cells with the learned potential PET-MAD, 64 runs (164 atoms): 1,989 to 6,169 s each on 4 vCPUs (AMD EPYC, Intel Xeon).", "r²SCAN relaxation in our DFT code, 128 runs (164 atoms): 141 to 1,187 s each on 16 vCPUs (AMD EPYC, Intel Xeon).", "HSE06 single point in our DFT code, 4 runs (164 atoms): 423 to 1,317 s each on 16 vCPUs (AMD EPYC, Intel Xeon)."]}